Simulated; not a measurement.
{"formula": "GaTaO4", "space_group": "I4_1md", "property": "electronic permittivity and Born charges", "method": {"name": "HSE06 perturbation theory, with the ions held, on the structure from r²SCAN", "program": "dft", "known_error": "In our tests of HSE06 on 19 crystals without moments, the electronic permittivity was typically 2% from the measured one, and at worst 35% too low."}, "notes": ["The indices and the reflectance, at normal incidence, hold well below the gap and above the vibrations, and the polarisability is by Clausius and Mossotti's relation. A single permittivity is a mean over directions, and the single index and the reflectance follow from the mean electronic permittivity. The principal indices are listed lowest first, and the birefringence is their spread.", "Tensors have x along a and y in the plane of a and b, and a Born tensor is that of the atom at its site's listed position, with a row for each direction of the field. An element's sites are numbered in the structure's order.", "The structure's stability wasn't tested in HSE06.", "The values leave out spin–orbit coupling.", "The remaining notes are on the crystal's structure and ground state.", "The gap in r²SCAN is typically 20 to 30% too narrow, by our tests."], "caution": "The crystal's structure or ground state is in some doubt; see the notes after the results.", "values": {"electronic_permittivity": 4.4, "refractive_index": 2.1, "principal_refractive_indices": [2.075, 2.075, 2.14], "birefringence": 0.066, "reflectance_below_the_gap": 0.125, "electronic_polarisability_Å3_per_formula_unit": 8.25, "electronic_permittivity_tensor": [[4.3, 0, 0], [0, 4.3, 0], [0, 0, 4.58]], "born_charges_e": [{"site": "Ga", "mean": 3.72, "tensor": [[4.08, 0, 0], [0, 2.8, 0], [0, 0, 4.29]]}, {"site": "Ta", "mean": 6.77, "tensor": [[7.19, 0, 0], [0, 6.46, 0], [0, 0, 6.66]]}, {"site": "O1", "mean": -2.89, "tensor": [[-1.35, 0, 0], [0, -4.5, -0.58], [0, -0.49, -2.81]]}, {"site": "O2", "mean": -2.36, "tensor": [[-1.33, 0, 0], [0, -3.09, 0.82], [0, 0.69, -2.66]]}]}, "structure": {"cell": {"a": 6.56, "c": 6.051}, "sites": [["Ga", "4a", 0, 0, 0], ["Ta", "4a", 0, 0, 0.49], ["O", "8b", 0, 0.1956, 0.7513], ["O", "8b", 0, 0.2006, 0.2571]], "relaxed_in": "r²SCAN", "starting_structure": "a calculated one from the Alexandria database"}, "ground_state": {"method": "r²SCAN", "program": "dft", "energy_above_hull_meV_per_atom": 40, "magnetic_order": "none"}, "notes_on_the_results": {"notes": ["The remaining notes are on the crystal's structure and ground state.", "The crystal lies 40 meV per atom above another structure of this formula, one built by analogy with a form of InTaO₄, in space group P2/c."]}, "run_times": {"this_property": ["HSE06 single point (12 atoms, 32 k-points): 10 s on 16 vCPUs (AMD EPYC).", "HSE06 DFPT permittivity and Born charges with their ground state (12 atoms, 32 k-points, further k-points of its own for the field's response): 37 s on 16 vCPUs (Intel Xeon).", "Together these used 13 vCPU-minutes."]}}